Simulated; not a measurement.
{"film": "amorphous Ga–Zn oxide (Ga:Zn = 1:1)", "defect": "one added H", "method": "Plane-wave PAW DFT in VASP 6.6.1, with the potentials In_d, Ga_d_GW, Zn, O and H, at 450 eV, in a periodic amorphous cell of about 72 metal atoms, made self-consistent at the one k-point (¼, ¼, ¼). Each run begins with a rough one in PBEsol, which in a charged cell gives a BRMIX warning, as it starts from neutral atoms. Every run is a single point at a structure that r²SCAN relaxed in our DFT code, in a cell that a learned potential had quenched. A defect's structure is a minimum from a search about one site. It needn't be the lowest there, nor its charge the stable one. The cell has one defect for about 100 O, and a uniform background cancels any charge. Its O are matched to the perfect film's by the least movement, which also names any vacant site, and a distance from the defect is from the nearest of that site and its H. r²SCAN and LAK are meta-GGAs, and HSE06 is a screened hybrid. A shift is a core electron's binding energy, as XPS sees it, less its element's mean in the perfect cell. An initial-state shift has no hole, and is that of the depth of r²SCAN's 1s level, for the metals too. A shift with the hole comes from the cost in total energy of taking an electron from one atom's O 1s, In 3d, Ga 2p or Zn 2p shell and out of the cell, while the valence electrons relax, without spin, and the atoms and the other core electrons are held. That cost less the 1s level's depth is set against its mean over eight O, or two atoms of that metal, drawn at random from the perfect cell, and the difference is added to the initial-state shift. A defect's cell is aligned with the perfect one on the levels of the half of the atoms that lie furthest from the defect. The atoms described are any hydroxyl's O, the nearest metal to any H on metal and, where electrons are trapped, the nearby metal or pair of metals whose spheres gain most s electrons in r²SCAN. Beside an H, those must also match the metals that hold the electrons in our DFT code. If that leaves no O or no metal, the most changed one is added, which is that within 4 Å whose 1s level the defect moves most, up or down. In, Ga and Zn count as bonded to O within 2.65, 2.35 and 2.5 Å, and to H within 2.45, 2.2 and 2.25, and H to O within 1.3.", "film's_making": "The film is modelled by 8 cubic, periodic and stoichiometric cells of 162 atoms, with no surface and no hydrogen of their own. A learned potential cooled each from a melt, at 10 K/ps from 1,900 to 700 K, at no pressure. r²SCAN relaxed the cells to zero pressure, though a cube keeps a shear stress of about 1 GPa, and aged them: it put a vacancy (neutral, and +2) or a proton at each O, or a hydride beside each metal atom, relaxed, undid that and relaxed again, and kept any form that was over 0.04 eV lower with no O–O or metal–metal bond. A wider search can still find lower ones. A sputtered or ALD film isn't made so, and its structure may differ.", "known_errors": "An initial-state shift can have the wrong sign beside a defect: in our first 450 or so defects, r²SCAN's hole added 0.4 to 1.0 eV at a hydroxyl, and took 0.3 to 1.0 eV from a metal with trapped electrons, 0.2 ± 0.1 from a hydride's metal and 0.1 ± 0.2 from an O beside a vacancy. Beside a charged defect that was alone, with no free carriers, the shifts would be roughly 0.2 eV higher for each positive charge and lower for each negative one, which can be 100% of them, and that isn't added. The few drawn atoms leave the zero of the shifts with a hole unsure by about 0.04 eV, or 8% of a shift of 0.5 eV. In five defects' cells, a cutoff of 600 eV or four k-points moved r²SCAN's shifts by at most 0.01 eV, or 2% of their mean size. Between gases, such shifts were within about 5% of those of PySCF with all electrons, though each metal had only two or three gases. No larger cell was tried, and no second code has repeated a film.", "lab_check": "Against hydroxyls' measured O 1s shifts in eight crystalline hydroxides and oxyhydroxides, r²SCAN's were 14% (0.16 eV) off on average, mostly too small, which passes our bar of 25%. LAK's and HSE06's were 12% off. In amorphous InGaZnO₄, ZnGa₂O₄ and ZnAl₂O₄, seven separations of O 1s from a metal's line, less the same in that metal's own oxide, were 92% (0.23 eV) off in r²SCAN, which misses that bar, though the sources themselves scatter by 0.1 to 0.3 eV. The shifts of metal–metal bonds in GaSe and InSe had the right sign and were 33% too small, but are too few for a test. No shift at a vacancy or a hydride was checked.", "series": "XPS shifts: added H atoms in amorphous Ga–Zn oxide (Ga:Zn = 1:1)", "cell": {"name": "cell 8, site 152", "atoms_with_no_defect": "Ga36 Zn36 O90", "side_Å": 12.65, "film's_density_g/cm³": 5.17}, "charge": "+1", "hydrogen_is": "a hydroxyl", "atoms_within_4_Å_of_the_defect_or_described_below,_by_their_numbers_in_this_cell,_xyz_in_Å": "H 162: 0.00 0.00 0.00; O 99: -0.62 0.67 0.42; O 148: 0.70 -1.14 -1.09; Ga 12: -1.90 1.15 -0.87; Ga 7: -0.46 0.69 2.32; O 135: 1.02 -0.40 2.43; Zn 66: -0.52 -2.64 -0.75; Zn 52: 0.42 -0.15 -2.77; O 126: -1.17 1.10 -2.57; Ga 15: 2.46 -1.60 -0.81; Zn 57: 1.00 -2.28 1.85; O 146: 1.71 1.38 -2.38; O 77: -0.81 -2.92 1.28; O 136: 3.31 -0.13 -0.10; O 115: -3.33 0.04 -0.66; Zn 58: 0.17 2.63 -2.17; O 152: -1.75 -2.11 -2.15; Ga 4: 3.06 1.36 -1.08; O 73: -1.80 -0.24 3.18; O 79: 2.39 -2.80 0.55; O 101: 0.21 3.72 -0.55; O 130: -0.22 2.27 3.14; O 153: -2.56 2.85 -0.74; O 157: 2.94 2.68 0.16", "atoms": [{"line": "O 1s of atom 99", "is": "a hydroxyl's O", "neighbours_(and_how_many_O_each_metal_has)": "Ga at 1.88 Å (4 O), Ga at 1.90 Å (4 O); H at 1.003 Å", "from_the_defect_Å": 1.0, "in_the_perfect_film": "Ga at 1.77 Å (4 O), Ga at 1.78 Å (4 O)", "moved_from_there_Å": 0.21, "initial-state_shift_in_r²SCAN_eV": 1.42, "of_which_the_change_from_the_perfect_film_eV": 2.26, "shift_with_the_hole_eV": {"r²SCAN": 2.2, "LAK": 2.32, "HSE06": 2.26}}, {"line": "Ga 2p of atom 7", "is": "the most changed metal within 4 Å", "neighbours": "O at 1.79, 1.84, 1.85 and 1.90 Å; nearest metal Ga at 3.08 Å", "from_the_defect_Å": 2.46, "in_the_perfect_film": "O at 1.78, 1.83, 1.87 and 1.89 Å; nearest metal Ga at 3.12 Å", "moved_from_there_Å": 0.11, "initial-state_shift_in_r²SCAN_eV": 0.22, "of_which_the_change_from_the_perfect_film_eV": 0.72, "shift_with_the_hole_eV": {"r²SCAN": 0.26, "LAK": 0.26, "HSE06": 0.28}}], "other_atoms_within_4_Å": {"columns": "the atom (and its neighbours), its distance from the defect in Å, its initial-state shift in r²SCAN, and the change in that from the perfect film, in eV", "rows": ["O 148 (GaZn2) 1.73 0.11 0.67", "Ga 12 (4 O) 2.38 0.43 0.71", "O 135 (Ga2Zn) 2.67 0.28 0.35", "Zn 66 (4 O) 2.79 0.35 0.25", "Zn 52 (4 O) 2.81 0.12 0.32", "O 126 (GaZn3) 3.03 0.34 0.19", "Ga 15 (4 O) 3.04 -0.04 0.27", "Zn 57 (4 O) 3.10 -0.12 0.11", "O 146 (GaZn3) 3.24 0.35 0.11", "O 77 (GaZn3) 3.29 0.39 0.00", "O 136 (Ga2Zn) 3.32 0.16 0.08", "O 115 (Ga3) 3.40 0.37 0.22", "Zn 58 (4 O) 3.41 0.19 0.15", "O 152 (Ga2Zn) 3.49 0.01 0.12", "Ga 4 (4 O) 3.52 -0.05 0.06", "O 73 (Ga2Zn) 3.66 0.44 0.24", "O 79 (GaZn2) 3.72 -0.35 0.12", "O 101 (Ga2Zn) 3.76 0.37 0.18", "O 130 (Ga2) 3.88 -0.39 0.13", "O 153 (Ga2Zn) 3.90 0.35 0.29", "O 157 (Ga2Zn) 3.98 0.08 0.05"]}, "initial-state_shifts_in_r²SCAN_of_the_cell's_89_O_other_than_a_hydroxyl's": {"mean_change_from_the_perfect_film_of_the_14_within_4_Å_eV": 0.2, "greatest_eV": {"here": 1.11, "at_the_same_sites_in_the_perfect_film": 1.09}, "number_over_+0.8_eV": {"here": 2, "at_the_same_sites_in_the_perfect_film": 2}}, "rough_addition_to_the_shifts_beside_the_defect_if_it_were_alone,_with_no_background_or_free_carriers,_as_a_point_charge_in_the_film's_calculated_static_permittivity_eV": 0.24, "mean_seconds_for_one_hole_on_16_vCPUs,_with_the_last_two_starting_from_r²SCAN's_orbitals": {"the start in PBEsol": 354, "r²SCAN": 414, "LAK": 457, "HSE06": 3379}, "run_times": ["r²SCAN ground state, with core levels and field gradients, in VASP, 2 runs (162 to 163 atoms): 528 to 551 s each on 16 vCPUs (AMD EPYC, Intel Xeon).", "single points with a core hole in r²SCAN, then LAK, then HSE06, in VASP, 2 runs (163 atoms): 4,462 to 4,750 s each on 16 vCPUs (AMD EPYC, Intel Xeon).", "LAK ground state, with core levels and field gradients, in VASP (163 atoms): 539 s on 16 vCPUs (Intel Xeon).", "HSE06 ground state, with core levels and field gradients, in VASP (163 atoms): 3,530 s on 16 vCPUs (AMD EPYC)."]}